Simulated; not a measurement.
{"formula": "BaPd(IO3)4", "space_group": "P1", "property": "spontaneous polarisation and its reversal", "method": {"name": "r²SCAN, with a search for a non-polar structure from which the Berry phase could be followed, at 0 K", "program": "The DFT code, with our own scripts for that search", "known_error": "In our tests on eight crystals a second program repeated the reference's energy within about 4 meV per atom, but those references all had sound paths to their crystals, and lay less than 200 meV per atom above them."}, "notes": ["The reference was relaxed with its symmetry held, and is given with its own axes, origin and order of sites.", "Of six far references that were found, DFT was given only the two that a learned potential, PET-OMat, chose after relaxing each itself. No value here is the potential's.", "References were sought only in the crystal's primitive cell. An antipolar order that needs a larger cell wasn't tried, and could lie far lower, even below the crystal.", "The values leave out spin–orbit coupling.", "The remaining notes are on the crystal's structure and ground state.", "In our tests on compounds of Rh, Ir, Pd, Pt or Au with oxygen or a halogen, the gap in r²SCAN was typically 30 to 50% narrower than HSE06's, which may itself be too wide."], "caution": "Some of these results are doubtful; see the notes after them.", "values": {"spontaneous_polarisation_μC_per_cm2": null, "switching_barrier_upper_bound_meV_per_atom": null, "polar_well_depth_upper_bound_meV_per_atom": 30.7, "ideal_switching_field_upper_bound_MV_per_cm": null, "reference_energy_above_the_crystal_meV_per_atom": 30.7, "reference_structure": {"space_group": "P-1", "cell": {"a": 5.72, "b": 7.212, "c": 8.204, "alpha": 70.73, "beta": 81.07, "gamma": 68.35}, "sites": [["Ba", "1a", 0, 0, 0], ["Pd", "1b", 0, 0, 0.5], ["I", "2i", 0.2138, 0.3527, 0.1985], ["I", "2i", 0.4654, 0.3002, 0.6985], ["O", "2i", 0.0025, 0.8027, 0.7443], ["O", "2i", 0.0414, 0.3945, 0.8588], ["O", "2i", 0.2109, 0.7681, 0.4013], ["O", "2i", 0.2894, 0.3193, 0.4112], ["O", "2i", 0.4333, 0.6615, 0.1197], ["O", "2i", 0.4417, 0.0431, 0.7979]]}}, "structure": {"cell": {"a": 5.835, "b": 7.374, "c": 8.109, "alpha": 105.35, "beta": 94.36, "gamma": 112.66}, "sites": [["Ba", "1a", 0.0008, 0.0003, 0.0003], ["Pd", "1a", 0.2191, 0.9977, 0.4747], ["I", "1a", 0.3011, 0.6928, 0.6898], ["I", "1a", 0.3075, 0.6432, 0.1739], ["I", "1a", 0.6111, 0.3441, 0.848], ["I", "1a", 0.6823, 0.308, 0.3425], ["O", "1a", 0.0326, 0.3955, 0.0943], ["O", "1a", 0.0801, 0.7809, 0.5928], ["O", "1a", 0.111, 0.7894, 0.2356], ["O", "1a", 0.1692, 0.697, 0.8862], ["O", "1a", 0.2919, 0.2109, 0.7066], ["O", "1a", 0.3401, 0.2131, 0.3528], ["O", "1a", 0.424, 0.6436, 0.3865], ["O", "1a", 0.483, 0.3109, 0.0417], ["O", "1a", 0.5765, 0.9396, 0.774], ["O", "1a", 0.6306, 0.6018, 0.8781], ["O", "1a", 0.688, 0.0639, 0.2283], ["O", "1a", 0.8121, 0.3393, 0.5637]], "relaxed_in": "r²SCAN", "starting_structure": "a measured one from the Crystallography Open Database"}, "ground_state": {"method": "r²SCAN", "program": "dft", "energy_above_hull_meV_per_atom": 0, "magnetic_order": "none"}, "notes_on_the_results": {"notes": ["Those differ slightly, which adds to the error of any difference between the runs, and can by itself fail a check.", "No polarisation or barrier is given. The reference is a non-polar structure halfway to the reversed crystal, but on the way to it the gap closes, or falls under 0.15 eV, in r²SCAN (whose gaps are usually too narrow). Each atom is taken straight to a nearby place of its kind in the reversed copy, so routes on which a group turns far, and most on which layers slide, aren't tried.", "The search went on to far references, which take a large shear, or a shift of over 1.2 Å for some atom or 0.56 Å as a root mean square. Their paths' values are printed only for comparison, since a real crystal may well not switch by so long a route.", "A far one, in space group P-1, lies 48.2 meV per atom above the crystal. Its unrelaxed path's barrier is 567 meV per atom, and it carries 58.3 μC/cm².", "A far one, in space group P-1, lies 323 meV per atom above the crystal. It gives no polarisation, since it has no gap, or one under 0.15 eV, in r²SCAN (whose gaps are usually too narrow)."]}, "run_times": {"this_property": ["r²SCAN relaxation, 6 runs (18 atoms): from 11 s (36 k-points, 2 steps) to 55 s (144 k-points, 9 steps) on 16 vCPUs (AMD EPYC), summing to 3.0 min.", "r²SCAN single point, 3 runs (18 atoms): from 19 s (140 k-points) to 35 s (320 k-points) on 16 vCPUs (AMD EPYC), summing to 76 s.", "r²SCAN single point with band energies, 5 runs (18 atoms, 36 k-points): from 10 s (bands at 44 k-points) to 21 s (bands at 154 k-points) on 16 vCPUs (AMD EPYC), summing to 76 s.", "r²SCAN single point with Berry-phase polarisation, 31 runs (18 atoms, 120 k-points): 16 to 30 s each on 16 vCPUs (AMD EPYC), summing to 11 min.", "r²SCAN single point with Berry-phase polarisation (18 atoms, 120 k-points): 1.7 min on 16 vCPUs (AMD EPYC).", "The learned potential PET-OMat, screening of polarisation-switching paths (18 atoms, 6 paths): 39 s on 4 vCPUs (AMD EPYC).", "Together these used 5.0 vCPU-hours."]}}